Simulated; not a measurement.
{"formula": "Ag2CuPuCl8", "space_group": "P-1", "property": "magnetic ground state among collinear orders", "method": {"name": "r²SCAN+U+rVV10 (U = 3 eV on Cu)", "program": "dft", "known_error": "It can choose the wrong order, or give one to a crystal that really has none, and on three antiferromagnets of divalent Cu in our tests, r²SCAN with a U made the strongest coupling 1.3 to 1.9 times the measured one."}, "notes": ["The moments are spins alone, and a site's is that within a sphere whose radius is about 0.4 of its atom's shortest bond.", "A label such as Cl1 counts that element's sites, in the structure's order.", "The values with spin–orbit coupling rest on a further run, with no atom moved and the spins started along c. All the others leave it out. A small change in an actinide's spin doesn't show that the coupling matters little.", "A partly filled 5f shell has several states in r²SCAN, and a calculation can end in one that is up to 0.1 eV per atom above the lowest, with another gap and another ranking of the magnetic orders.", "The moments on plutonium are the spins alone, without the orbital moment, which opposes the spin and is usually as large or larger. The real moments on plutonium, and their order, may be quite different, or they may vanish.", "r²SCAN puts the filled 5f levels of plutonium too high and the empty ones too low, so the real gap may be much wider than r²SCAN's, as it was by 1.5 to 2 eV in our tests of three dioxides.", "Where Cu is beyond divalent, the gap and the moments can be false: r²SCAN with a U gave both to LaCuO₃, whose films are paramagnetic metals (Wang et al., arXiv:2504.07369, 2025)."], "caution": "Some of these results are doubtful; see the notes after them.", "values": {"magnetic_order": "antiferromagnetic", "kind_of_order_is_decided_in_this_method": true, "net_moment_μB_per_formula_unit": 0.0, "site_moments_μB": {"Cu": [0.51, -0.51], "Pu": [3.95, -3.95], "Cl1": [0.08, -0.08], "Cl2": [0.03, -0.03], "Cl3": [0.07, -0.07], "Cl4": [0.03, -0.03]}, "with_spin_orbit": {"sizes_of_spin_moments_μB": {"Cu": 0.5, "Pu": 3.75}}, "without_it_on_the_same_k_points": {"sizes_of_spin_moments_μB": {"Cu": 0.51, "Pu": 3.95}}, "list_of_orders": [{"order": "spins opposed in all of the Cu–Pu pairs at 3.83 Å, none of the Cu–Cu pairs at 6.00 Å and all at 6.27 Å", "energy_meV_per_magnetic_atom": -15.7}, {"order": "the ground state's order (spins opposed in all of the Cu–Pu pairs at 3.83 Å, all of the Cu–Cu pairs at 6.00 Å and none at 6.27 Å)", "energy_meV_per_magnetic_atom": -15.7}, {"order": "spins opposed in half of the Cu–Pu pairs at 3.83 Å, none of the Cu–Cu pairs at 6.00 Å and all at 6.27 Å", "energy_meV_per_magnetic_atom": -11.4}, {"order": "Cu opposed to Pu (spins opposed in all of the Cu–Pu pairs at 3.83 Å, none of the Cu–Cu pairs at 6.00 Å and none at 6.27 Å)", "energy_meV_per_magnetic_atom": -8.5}, {"order": "parallel spins", "energy_meV_per_magnetic_atom": 0}]}, "structure": {"cell": {"a": 6.005, "b": 6.265, "c": 7.662, "alpha": 87.71, "beta": 88.53, "gamma": 86.21}, "sites": [["Ag", "2i", 0.5033, 0.5114, 0.2253], ["Cu", "1a", 0, 0, 0], ["Pu", "1b", 0, 0, 0.5], ["Cl", "2i", 0.2141, 0.1504, 0.7667], ["Cl", "2i", 0.2555, 0.1546, 0.256], ["Cl", "2i", 0.2303, 0.6907, -0.0014], ["Cl", "2i", 0.257, 0.6509, 0.5018]], "relaxed_in": "r²SCAN+U+rVV10 (U = 3 eV on Cu)", "starting_structure": "a calculated one from the Alexandria database"}, "ground_state": {"method": "r²SCAN+U+rVV10", "program": "dft", "energy_above_hull_meV_per_atom": 36}, "notes_on_the_results": {"notes": ["By their coarse meshes of k-points, the list's energies can be several meV off.", "The crystal's relaxation moved far from the starting structure.", "Spins are opposed in all of the Cu–Pu pairs at 3.83 Å. The spins form alternating (102) layers, 3.3 Å apart.", "This is the lowest state found from 17 collinear starts. The list's distances and energies, per Cu or Pu atom, are from rougher runs with fewer k-points, on the structure relaxed from parallel spins. With the full k-points, and relaxed only where that promised a gain, this state lies 15.2 meV per Cu or Pu atom below parallel spins. Relaxing this order promised next to no gain, so its structure is the one to which the parallel start relaxed. The list leaves out further states, from −11.3 up.", "The electrons with a U may settle in several states, and this is the lowest that a search found in this cell."]}}